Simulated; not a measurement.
{"formula": "BaCe(PO4)2", "space_group": "C2", "property": "orbital make-up of the electronic states", "method": {"name": "r²SCAN, with Löwdin's projections of the states", "program": "our DFT code", "known_error": "In our tests on 61 crystals, our DFT code and VASP agreed within 0.05 eV on a centre and 1 point on a share nine times in ten, but another choice of orbitals often changes a share by 10 to 60% of itself, and typically moves a centre by 0.1 eV, or by 0.3 for an early metal's d and 0.7 for a metal's p."}, "notes": ["Our DFT code projects the states on free atoms' orbitals, made orthogonal by Löwdin's method, and our own script averages over energy, so counts and shares are approximate.", "A shell's centre is the mean energy of the middle 80% of its filled states, over all its element's atoms, and its marks are the means around their 10% and 90% points. Its count includes its share of the bonds, so a formally empty shell has one too.", "What a shell has below the lowest energy that is counted, as in the 2s bands of N, O and F, is left out, so its count can be short.", "Energies are from the valence-band top, and states are counted down to −12 eV, or −17 for Ba 5p. A shell may have gaps between its marks, so its centre is a mean and needn't be a level. Weight in a distant band can pull a mark far out, and the centre too.", "The shares of the highest filled and the lowest empty state are means over any states that are degenerate with them. Those within 0.3 eV can differ, since a flatter band nearby can outweigh that state.", "The rest of the states lies in shells that aren't named, such as most elements' outer s, or in no orbital, as between the atoms. Most metals' empty p shells aren't projected on, so their neighbours' counts and shares take in part of that weight.", "The empty d shell of Ba is projected on for the shares, and not for the counts.", "The d shells of Ba and Ce are wide enough to take in part of the neighbours' states, so their weight in the filled states can be too high.", "These states are calculated without spin–orbit coupling, which would split Ba 5p and Ce 4f.", "The remaining notes are on the crystal's structure and ground state.", "The gap in r²SCAN is typically 20 to 30% too narrow, by our tests."], "caution": "The crystal's structure or ground state is in some doubt; see the notes after the results.", "values": {"filled_shells": {"Ba 5p": {"electrons_per_atom": 6.0, "centre_eV": -9.85, "lower_mark_eV": -9.9, "upper_mark_eV": -8.7}, "Ce 5d": {"electrons_per_atom": 1.3, "centre_eV": -3.53, "lower_mark_eV": -6.2, "upper_mark_eV": -1.0}, "Ce 4f": {"electrons_per_atom": 0.8, "centre_eV": -1.4, "lower_mark_eV": -4.0, "upper_mark_eV": -0.3}, "P 3p": {"electrons_per_atom": 1.0, "centre_eV": -4.59, "lower_mark_eV": -5.2, "upper_mark_eV": -2.8}, "O 2p": {"electrons_per_atom": 4.9, "centre_eV": -2.31, "lower_mark_eV": -5.4, "upper_mark_eV": -0.4}}, "shares_within_0.3_eV_of_the_valence_band_top_percent": {"O 2p": 95, "Ce 4f": 2, "Ba 5d": 1, "the rest": 2}, "shares_within_0.3_eV_of_the_conduction_band_bottom_percent": {"Ce 4f": 96, "O 2p": 3, "the rest": 1}, "shares_of_the_highest_filled_state_percent": {"O 2p": 95, "Ce 4f": 3, "the rest": 1}, "shares_of_the_lowest_empty_state_percent": {"Ce 4f": 98, "O 2p": 1}}, "structure": {"cell": {"a": 7.848, "b": 5.114, "c": 8.514, "beta": 92.97}, "sites": [["Ba", "2a", 0, 0, 0], ["Ce", "2b", 0, 0.0455, 0.5], ["P", "4c", 0.1091, 0.4838, 0.2708], ["O", "4c", 0.0496, 0.304, 0.7181], ["O", "4c", 0.0596, 0.7714, 0.299], ["O", "4c", 0.1801, 0.4546, 0.1098], ["O", "4c", 0.2272, 0.3864, 0.4109]], "relaxed_in": "r²SCAN", "starting_structure": "a calculated one from the Alexandria database"}, "ground_state": {"method": "r²SCAN", "program": "our DFT code", "energy_above_hull_meV_per_atom": 23, "magnetic_order": "none"}, "notes_on_the_results": {"notes": ["The highest energy at which Ba 5p holds most of the states is −9.75 eV, and the next band begins 2.45 eV above that.", "The remaining notes are on the crystal's structure and ground state.", "The crystal lies 23 meV per atom above another structure of this formula, one built by analogy with a form of BaThP₂O₈, in space group C2/c."]}, "run_times": {"this_property": ["Our DFT code, r²SCAN single point with density of states, 2 runs (12 atoms, 108 k-points, 1,183-point k-mesh for the density of states): 45 to 50 s each on 16 vCPUs (Intel Xeon).", "Of these, the runs added for the analysis of the shells (methods run: r²SCAN) used 13 vCPU-minutes.", "Of these, the runs added for the analysis of the band edges (methods run: r²SCAN) used 12 vCPU-minutes.", "A calculation may also rest on runs that weren't added for it."]}}